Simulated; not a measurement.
{"formula": "CeRhSb", "space_group": "Pnma", "property": "altermagnetism and spin splitting", "method": {"name": "r²SCAN", "program": "dft", "known_error": "Its classing of a given order agreed with a second analysis for all 137 antiferromagnets in our tests, so it is as sure as the calculated order and structure."}, "notes": ["These values belong to the calculated collinear order, which may well not be the real one, and another order would have others.", "The values leave out spin–orbit coupling.", "The remaining notes are on the crystal's structure and ground state.", "r²SCAN leaves the 4f electron of trivalent Ce at the Fermi level, which can make an insulator a metal. A partly filled 4f shell has several states in r²SCAN, and a calculation can end in one that is up to 0.1 eV per atom above the lowest.", "r²SCAN can give a metal moments that are too large, or that the real one lacks, and can choose the wrong order."], "caution": "The crystal's structure or ground state is in some doubt; see the notes after the results.", "values": {"is_altermagnet": false, "largest_spin_moment_within_a_sphere_μB": 0.85, "best_other_order_less_best_altermagnet_meV_per_magnetic_atom": -6.5}, "structure": {"cell": {"a": 7.437, "b": 4.66, "c": 7.811}, "sites": [["Ce", "4c", 0.0155, 0.25, 0.1998], ["Rh", "4c", 0.2967, 0.25, 0.92], ["Sb", "4c", 0.1854, 0.25, 0.5906]], "relaxed_in": "r²SCAN", "starting_structure": "a measured one from the Crystallography Open Database"}, "ground_state": {"method": "r²SCAN", "program": "dft", "energy_above_hull_meV_per_atom": 0, "magnetic_order": "antiferromagnetic"}, "notes_on_the_results": {"notes": ["In the calculated order, spins are parallel out to 3.80 Å, and opposed in half of the Ce–Ce pairs at 3.90 Å and in all at 4.66 Å. The real crystal's pattern can be another.", "It isn't an altermagnet, since a translation takes one spin's atoms to the other's, which makes the two spins' bands the same at every k-point. Of the orders that were searched, the best altermagnet lies 6.5 meV per Ce higher. That compares the best order of each sort on the structure and k-points of the search's rougher runs, and so leaves out what each gains by relaxing.", "The remaining notes are on the crystal's structure and ground state.", "A further run with spin–orbit coupling ended with markedly other moments than the ground state's, which may or may not be the coupling's doing."]}}